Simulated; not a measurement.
{"title": "HCl splitting its H–Cl bond, from starts over In and As, on bare InAs(110)", "sort": "an etchant's dissociation", "process": "chemical etching, by neutral molecules or atoms in a vacuum, with no ions, light or solvent", "equation": "the surface + HCl(g) → Cl (on 1 In) + H (on 1 As)", "notation": "A star marks an atom that is bound to the rest of the solid, a dot a dangling bond, and (g) one molecule or atom in the gas.", "surface": "bare InAs(110).", "molecules": ["HCl, hydrogen chloride"], "series": [{"series": "A molecule parts over two of the surface's atoms (the proton's relay: none; the surface: bare InAs(110); the atoms to which its halves are drawn: In and As)", "what_changes": "the etchant", "here": "HCl"}, {"series": "A molecule parts over two of the surface's atoms (the etchant: HCl; the proton's relay: none; the atoms to which its halves are drawn: a cation and As)", "what_changes": "the surface and its site", "here": "bare InAs(110); In and As"}, {"series": "A molecule parts over two of the surface's atoms (the etchant: HCl; the proton's relay: none; the surface: bare InAs(110); the atoms to which its halves are drawn: In and As; the earlier steps' gas: HCl)", "what_changes": "the number of earlier steps on that atom", "here": "0"}], "method": {"slab": "The slab was cut from the bulk crystal, with 5 atomic layers and a bare, relaxed back. The lowest 2 are held. For this record DFT relaxed all but the 24 held atoms of the slab's 60 (In₃₀As₃₀), in a periodic cell of 12.90 by 12.16 Å at 90° (1.57 nm²) that is 25 Å high. The cell's sides and the held atoms' places were set beforehand, with our DFT code, another plane-wave PAW code.", "dft": "Plane-wave PAW DFT in VASP 6.6.1, with a cutoff of 500 eV, a 2×2 mesh of k-points shifted from Γ by 0.5 and 0.5 of a step, Gaussian smearing of 0.01 eV and a dipole correction. Each gas is one molecule in a box, at the same cutoff. The PAW datasets are VASP's As_GW, As_d, Cl_h, H_GW and In_d, whose projectors are applied in real space on slabs. Of an element's two, the one with the d shell as valence is for its atoms in the bonds that the search named, those that leave, those bound to N, O or F before the step, and a gas's. Structures were converged on r²SCAN+rVV10's own forces, to 0.03 eV/Å unless a doubt says otherwise, by our optimiser, in which a learned potential only chooses the next point. Each energy is then a single point from a fresh start, with its total moment held at a whole number. Where a closed shell on a slab had orbitals that polarise easily, or a narrow gap, a start with opposed moments was tried too, and a triplet if that won, if the gap was narrow or, in r²SCAN+rVV10, if one atom had filled and empty levels close together. A molecule with a small gap was tried at other total moments. Other methods began from r²SCAN+rVV10's moments, and on a slab kept an open shell's total. The lowest state is given, and that search can miss a lower one. The values in HSE06-D3(BJ), rev-vdW-DF2 and RPBE are such single points on r²SCAN+rVV10's structures, and not those methods' own minima or saddles. RPBE has no dispersion term, so can put a state that dispersion binds, as it does a large adsorbed molecule, far too high. The values on a finer k-mesh are single points on the same structures. Short launches in RPBE start each run, seed its spins, and print the charges of r²SCAN+rVV10's orbitals, which they then hold still. Their energies and forces, of which VASP can warn, aren't used. HSE06's exact exchange is on VASP's coarser grid (PRECFOCK = Fast), which by an estimate puts about 1% of such cases off by 0.02 to 0.05 eV, or over 10% of a small value.", "search": "Paths were searched with the potential PET-MAD (PET-MAD-S 1.6, learned from r²SCAN without spin), with D3(BJ) added. From 2 choices of reacting atoms it relaxed 98 poses with the bonds half made, tried to climb from 4 of them to saddles, and drove the bonds from 10 other starts, and found 14 paths, repeats included. 4 of the lowest paths were then tried in DFT. The record gives one that runs downhill from the gas if there is one, and otherwise the lowest, preferring those without side reactions. Each saddle has a negative curvature in DFT, and was followed down on both sides. A lower path, or another reaction altogether, may exist. Any barrier between the gas and the path's start wasn't searched for in DFT. Beside those counts, a second search from 24 new starts, with another learned potential, offered DFT two further paths. The path that is given came from it.", "zero_point_terms": "They are harmonic, from the vibrations of 8 atoms at and around the reacting bonds, with all the others held. DFT's are from central differences of 0.03 Å, which soften the turning of an X–H, so that a free H₂'s or HF's reads up to about 200i cm⁻¹. "}, "known_errors": ["This sort of step hasn't been checked against measurements. Where 17 saddles from the same search were set against experiments, mostly for small molecules on silicon and metals, r²SCAN+rVV10's energy from the gas was off by 0.38 eV on average (70% of their mean size), and too low in 16. These checks, and any counts of repeated searches, are from calculations in our DFT code, another code. The quickest 26 of 28 steps that were searched afresh in both codes had the same sort of outcome, though in one a search found only a part of the path. Their r²SCAN+rVV10 barriers and other energies differed by a mean 0.018 eV (under 2%), and by at most 0.05 eV but for two reaction energies (0.13 and 0.28 eV), whose searches probably found different products. The other 2 weren't compared.", "In a random 44 steps with a whole barrier, a harder search from another seed moved that by a mean 0.04 eV (3%), and lowered no highest saddle by over 0.05 eV, but in two it found only a barrier 0.3 or 0.5 eV (5 or 48%) higher. Of eight with a partial or stray path, it lowered one by 1.05 eV (75% of those barriers' mean). Of 11 with no barrier, it gave a saddle in one. ", "Energies are electronic ones, extrapolated to no smearing, with no zero-point, thermal or entropy terms and no spin–orbit coupling. They hold for this slab and coverage, and the slab's size wasn't varied for this case."], "reacting_bonds": {"mechanism_searched": "The molecule's Cl is drawn towards In, but may end elsewhere. Its H is drawn towards As, but may end elsewhere.", "site_and_mechanism": "over two bonded atoms", "bonds_to_break": ["Cl61–H62"], "pairs_that_the_search_drew_together": ["In49–Cl61", "As59–H62"]}, "outcome": "One saddle was found on the path.", "values": [{"quantity": "barrier", "definition": "The energy of the saddle less that of the path's start.", "eV": {"r²SCAN+rVV10": 0.01, "HSE06-D3(BJ)": 0.03, "rev-vdW-DF2": 0.01, "RPBE": 0.03, "r²SCAN+rVV10 on a finer k-mesh": 0.01}, "agreement": "The slab's 3 methods with dispersion span 0.02 eV.", "zero_point_term_to_add_eV": {"r²SCAN+rVV10": -0.04}}, {"quantity": "saddle's energy from the gas", "definition": "The energy of the saddle less that of the reactants apart. It's negative where the saddle lies below the gas's level.", "eV": {"r²SCAN+rVV10": -0.56, "HSE06-D3(BJ)": -0.54, "rev-vdW-DF2": -0.49, "RPBE": -0.07, "r²SCAN+rVV10 on a finer k-mesh": -0.56}, "agreement": "The slab's 3 methods with dispersion agree on the sign, and span 0.07 eV, or 13% of r²SCAN+rVV10's value. RPBE, without dispersion, has the same sign as r²SCAN+rVV10.", "zero_point_term_to_add_eV": {"r²SCAN+rVV10": -0.03}}, {"quantity": "reverse barrier", "definition": "The energy of the saddle less that of the path's end.", "eV": {"r²SCAN+rVV10": 0.47, "HSE06-D3(BJ)": 0.51, "rev-vdW-DF2": 0.43, "RPBE": 0.45, "r²SCAN+rVV10 on a finer k-mesh": 0.47}, "agreement": "The slab's 3 methods with dispersion span 0.08 eV, or 17% of r²SCAN+rVV10's value.", "zero_point_term_to_add_eV": {"r²SCAN+rVV10": -0.07}}, {"quantity": "adsorption energy", "definition": "The energy of the path's start less that of the reactants apart. It's negative where the gas binds, before it reacts. Only places near the reacting sites were searched.", "eV": {"r²SCAN+rVV10": -0.57, "HSE06-D3(BJ)": -0.57, "rev-vdW-DF2": -0.5, "RPBE": -0.1, "r²SCAN+rVV10 on a finer k-mesh": -0.57}, "agreement": "The slab's 3 methods with dispersion agree on the sign, and span 0.07 eV, or 12% of r²SCAN+rVV10's value. RPBE, without dispersion, has the same sign as r²SCAN+rVV10.", "zero_point_term_to_add_eV": {"r²SCAN+rVV10": 0.01}}, {"quantity": "reaction energy", "definition": "The energy of the path's end less that of the reactants apart. It's negative where the step releases energy. The product is the minimum in which this path ends, and may not be the lowest.", "eV": {"r²SCAN+rVV10": -1.03, "HSE06-D3(BJ)": -1.05, "rev-vdW-DF2": -0.92, "RPBE": -0.52, "r²SCAN+rVV10 on a finer k-mesh": -1.03}, "agreement": "The slab's 3 methods with dispersion agree on the sign, and span 0.13 eV, or 13% of r²SCAN+rVV10's value. RPBE, without dispersion, has the same sign as r²SCAN+rVV10.", "zero_point_term_to_add_eV": {"r²SCAN+rVV10": 0.04}}, {"quantity": "reaction energy to the lowest product found", "definition": "The energy of the same bond's splitting, to the lowest product of a separate search over sites and conformers, which a learned potential proposed and DFT relaxed. No path to that product was calculated. This case's series take this value. Its route or site: over two bonded atoms. In it In49 is bonded to Cl61, As59, As43 and As55; As55 is bonded to H62, In51, In40 and In49; Cl61 is bonded to In49; H62 is bonded to As55.", "eV": {"r²SCAN+rVV10": -1.21, "HSE06-D3(BJ)": -1.24, "rev-vdW-DF2": -1.07, "RPBE": -0.69, "r²SCAN+rVV10 on a finer k-mesh": -1.21}, "agreement": "The slab's 3 methods with dispersion agree on the sign, and span 0.17 eV, or 14% of r²SCAN+rVV10's value. RPBE, without dispersion, has the same sign as r²SCAN+rVV10."}], "rate_constants": {"about": "log₁₀ of rates in s⁻¹ over one saddle at one site, by harmonic transition-state theory. Each takes its method's energies, and r²SCAN+rVV10's quantum vibrations of the atoms that the zero-point terms cover, with those under 50 cm⁻¹ raised to that. The spread is that of the methods with dispersion. It isn't the whole error, since tunnelling, other paths, anharmonic motion and the other atoms' entropy are left out. None is given where a barrier is too low for the theory, or from a molecule that the method binds by under 3kT. They haven't been checked against measurements, and aren't rates of growth or etching.", "tables": [{"of": "Backwards from the path's end over the saddle.", "rates": [{"celsius": 25, "log10_per_second": {"r²SCAN+rVV10": 5.4, "HSE06-D3(BJ)": 4.7, "rev-vdW-DF2": 6.1, "RPBE": 5.8}, "spread_in_decades": 1.4}, {"celsius": 250, "log10_per_second": {"r²SCAN+rVV10": 8.3, "HSE06-D3(BJ)": 7.9, "rev-vdW-DF2": 8.8, "RPBE": 8.6}, "spread_in_decades": 0.9}, {"celsius": 600, "log10_per_second": {"r²SCAN+rVV10": 9.9, "HSE06-D3(BJ)": 9.7, "rev-vdW-DF2": 10.2, "RPBE": 10.1}, "spread_in_decades": 0.5}]}]}, "states": {"about": "All of these are r²SCAN+rVV10's, unless a key names another method. An atom's number is its place in the cell, and a bonded neighbour is any atom within about 1.3 times the sum of the covalent radii, which at a saddle can be a mere contact. Energies count from the surface before the step, with any arriving gas far away. An imaginary wavenumber is from DFT's curvature along a direction that the optimiser's model gave, so its size is roughly a lower limit. Stiff vibrations are the harmonic ones above 1300 cm⁻¹, of the atoms around the reacting bonds alone. A slab's gap and edges are those of the whole thin slab at its k-points, surface states and underside included, so they aren't the material's own. Those points omit Γ, so they can overstate even the slab's gap, and serve only to compare states. Where a molecule has no bound empty level, its LUMO is a state of its box. The dipole is the whole cell's, and is positive where its positive end is on top. Bader's charges are from VASP's smooth valence density, in basins that critic2 found, and in tests lay up to 0.23 e from those of our DFT code (about 6% of Si's, and 10% of H's). ", "in_order": [{"state": "the surface before the step", "is": "a minimum", "bonded_neighbours_Å": {"In49": "As43 2.60, As55 2.61, As59 2.61", "As59": "In49 2.61, In53 2.61, In38 2.66"}, "bader_charges_e": {"In49": 0.71, "As59": -0.66}, "gap_eV": {"r²SCAN+rVV10": 1.68, "HSE06-D3(BJ)": 1.99}, "band_edges_from_the_vacuum_eV": {"r²SCAN+rVV10": {"highest_filled": -5.4, "lowest_empty": -3.72}, "HSE06-D3(BJ)": {"highest_filled": -5.54, "lowest_empty": -3.55}}, "dipole_e_Å": 0.0}, {"state": "the arriving gas", "is": "a molecule of HCl", "lengths_Å": {"Cl61–H62": 1.28}, "stiff_vibrations_per_cm": [2979], "bonded_neighbours_Å": {"Cl61": "H62 1.28", "H62": "Cl61 1.28"}, "bader_charges_e": {"Cl61": -0.3, "H62": 0.3}, "homo_lumo_gap_eV": {"r²SCAN+rVV10": 7.79, "HSE06-D3(BJ)": 8.3}}, {"state": "the path's start", "is": "a minimum", "energy_eV": -0.57, "lengths_Å": {"Cl61–H62": 1.38, "In49–Cl61": 4.6, "As59–H62": 2.12}, "stiff_vibrations_per_cm": [1625], "bonded_neighbours_Å": {"In49": "As43 2.60, As55 2.60, As59 2.61", "As59": "In49 2.61, In53 2.63, In38 2.66", "Cl61": "H62 1.38, In50 2.86", "H62": "Cl61 1.38"}, "bader_charges_e": {"In49": 0.72, "As59": -0.73, "Cl61": -0.44, "H62": 0.32, "sum over the atoms from the gas": -0.12}, "gap_eV": {"r²SCAN+rVV10": 1.7, "HSE06-D3(BJ)": 2.01}, "dipole_e_Å": -0.05, "other_bonds_since_the_reactants": "In50–Cl61 formed"}, {"state": "the saddle", "is": "a saddle", "energy_eV": -0.56, "lengths_Å": {"Cl61–H62": 1.48, "In49–Cl61": 4.56, "As59–H62": 1.93}, "bonded_neighbours_Å": {"In49": "As55 2.59, As43 2.59, As59 2.61", "As59": "H62 1.93, In49 2.61, In53 2.64, In38 2.67", "Cl61": "H62 1.48, In50 2.77", "H62": "Cl61 1.48, As59 1.93"}, "bader_charges_e": {"In49": 0.73, "As59": -0.71, "Cl61": -0.49, "H62": 0.28, "sum over the atoms from the gas": -0.21}, "gap_eV": {"r²SCAN+rVV10": 1.7, "HSE06-D3(BJ)": 2.01}, "dipole_e_Å": -0.09, "other_bonds_since_the_reactants": "In50–Cl61 formed"}, {"state": "the path's end", "is": "a minimum", "energy_eV": -1.03, "lengths_Å": {"Cl61–H62": 3.0, "In49–Cl61": 4.72, "As59–H62": 1.51}, "stiff_vibrations_per_cm": [2197], "bonded_neighbours_Å": {"In49": "As55 2.56, As43 2.58, As59 2.65", "As59": "H62 1.51, In49 2.65, In53 2.66, In38 2.69", "Cl61": "In50 2.43", "H62": "As59 1.51"}, "bader_charges_e": {"In49": 0.75, "As59": -0.36, "Cl61": -0.67, "H62": -0.16, "sum over the atoms from the gas": -0.83}, "gap_eV": {"r²SCAN+rVV10": 1.66, "HSE06-D3(BJ)": 1.99}, "dipole_e_Å": -0.26, "other_bonds_since_the_reactants": "In50–Cl61 formed"}]}, "structures": {"about": "Positions in Å of the reacting groups and the atoms that hold them, with the vacuum along +z. The minima and saddles are r²SCAN+rVV10's. The slab is periodic in its plane, so two bonded atoms may be printed a cell apart.", "the path's start": "In38 2.17 3.01 12.72; As43 4.31 -1.57 12.71; In49 4.38 0.41 14.39; In50 4.23 6.35 14.55; In53 -0.04 0.45 14.42; As55 6.48 1.73 15.14; As59 2.19 1.69 15.03; Cl61 3.75 4.40 16.59; H62 3.03 3.39 15.98", "the saddle": "In38 2.17 3.02 12.68; As43 4.31 -1.58 12.71; In49 4.41 0.40 14.39; In50 4.19 6.30 14.59; In53 -0.07 0.45 14.42; As55 6.49 1.74 15.14; As59 2.20 1.66 14.98; Cl61 3.61 4.36 16.49; H62 2.89 3.24 15.86", "the path's end": "In38 2.20 3.12 12.65; As43 4.32 -1.60 12.67; In49 4.57 0.30 14.41; In50 4.27 6.26 14.83; In53 -0.25 0.27 14.38; As55 6.51 1.77 15.19; As59 2.16 1.36 14.68; Cl61 4.12 4.50 16.50; H62 2.18 2.32 15.85"}, "run_times": ["search for the step's paths with the learned potential PET-MAD and D3(BJ) (62 atoms): 505 s on 16 vCPUs (AMD EPYC).", "starts for a second search with the learned potential PET-MAD and D3(BJ) (62 atoms): 145 s on 8 vCPUs (AMD EPYC).", "searches for saddles and their ends with a learned potential, and not DFT (62 atoms): 10 s on one shared H100.", "single points on a second search's paths with the learned potential PET-MAD and D3(BJ) (62 atoms): 28 s on 4 vCPUs (Intel Xeon).", "r²SCAN+rVV10 relaxation in VASP, with the learned potential PET-MAD choosing the steps, 4 runs (60 to 62 atoms): 915 to 1,037 s each on 32 vCPUs (AMD EPYC, Intel Xeon).", "r²SCAN+rVV10 single point in VASP, after a rough start in RPBE, 12 runs (60 to 62 atoms): 949 to 4,846 s each on 32 vCPUs (AMD EPYC, Intel Xeon).", "r²SCAN+rVV10 relaxation of a molecule in VASP, with the learned potential PET-MAD choosing the steps (2 atoms): 57 s on 8 vCPUs (AMD EPYC).", "r²SCAN+rVV10 single point of a molecule in VASP, after a rough start in RPBE, 2 runs (2 atoms): 37 to 91 s each on 8 vCPUs (AMD EPYC).", "r²SCAN+rVV10 search for saddles and their ends in VASP, with the learned potential PET-MAD choosing the steps (62 atoms): 11,939 s on 32 vCPUs (AMD EPYC).", "search for the lowest product with the learned potential PET-MAD and D3(BJ) (62 atoms): 128 s on 16 vCPUs (AMD EPYC).", "rev-vdW-DF2 single point in VASP, after a rough start in RPBE, 5 runs (60 to 62 atoms): 640 to 1,088 s each on 32 vCPUs (AMD EPYC, Intel Xeon).", "RPBE single point in VASP, after a rough start in RPBE, 5 runs (60 to 62 atoms): 536 to 703 s each on 32 vCPUs (AMD EPYC, Intel Xeon).", "HSE06-D3(BJ) single point in VASP, after a rough start in RPBE, 5 runs (60 to 62 atoms): 7,312 to 12,241 s each on 32 vCPUs (AMD EPYC, Intel Xeon).", "a run of VASP that needed more memory, 5 runs (60 to 62 atoms): 1,484 to 5,280 s each on 32 vCPUs (AMD EPYC, Intel Xeon).", "rev-vdW-DF2 single point of a molecule in VASP, after a rough start in RPBE (2 atoms): 48 s on 8 vCPUs (AMD EPYC).", "RPBE single point of a molecule in VASP, after a rough start in RPBE (2 atoms): 26 s on 8 vCPUs (AMD EPYC).", "HSE06-D3(BJ) single point of a molecule in VASP, after a rough start in RPBE (2 atoms): 37 s on 8 vCPUs (AMD EPYC).", "r²SCAN+rVV10 force constants by finite differences in VASP, 4 runs (60 to 62 atoms): 5,924 to 9,736 s each on 32 vCPUs (AMD EPYC, Intel Xeon).", "r²SCAN+rVV10 force constants by finite differences in VASP (2 atoms): 359 s on 8 vCPUs (AMD EPYC)."]}